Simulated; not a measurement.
{"formula": "Hg3AsS4Cl", "space_group": "P6_3mc", "property": "electric field gradients and quadrupole couplings", "method": {"name": "r²SCAN", "program": "dft", "known_error": "These runs use's own PAW data, which differ from the ground state's."}, "notes": ["The gradients are for atoms at rest. Vzz is the tensor's principal value of largest size. A coupling is the size of eQVzz/h, for the isotope's tabulated quadrupole moment Q (Stone, IAEA, INDC(NDS)-0833, 2021). A site's number counts its element's sites in the structure's order.", "Spin–orbit coupling is left out, which can move the gradients at and beside Hg. In our tests it moved some heavy elements' by next to nothing, and Bi's in Bi₂Se₃ by over half.", "We haven't compared a gradient at Hg with measurement, so the known error doesn't cover it.", "The remaining notes are on the crystal's structure and ground state.", "The gap in r²SCAN is typically 20 to 30% too narrow, by our tests."], "caution": "The crystal's structure or ground state is in some doubt; see the notes after the results.", "values": {"sites": {"Hg": {"Vzz_1e21_V_per_m2": 40.9, "asymmetry": 0.36, "Vzz_axis": "at 87° to its shortest bond (to S)", "isotope": "201Hg", "quadrupole_coupling_size_MHz": 383, "highest_NQR_line_MHz": 195}, "As": {"Vzz_1e21_V_per_m2": -17.4, "asymmetry": 0.0, "isotope": "75As", "quadrupole_coupling_size_MHz": 131, "highest_NQR_line_MHz": 65.4}, "S1": {"Vzz_1e21_V_per_m2": -4.53, "asymmetry": 0.0, "isotope": "33S", "quadrupole_coupling_size_MHz": 7.6, "highest_NQR_line_MHz": 3.8}, "S2": {"Vzz_1e21_V_per_m2": 10.3, "asymmetry": 0.68, "isotope": "33S", "quadrupole_coupling_size_MHz": 17.3, "highest_NQR_line_MHz": 9.28}, "Cl": {"Vzz_1e21_V_per_m2": 0.7, "asymmetry": 0.0, "isotope": "35Cl", "quadrupole_coupling_size_MHz": 1.39, "highest_NQR_line_MHz": 0.693}}}, "structure": {"cell": {"a": 7.511, "c": 9.263}, "sites": [["Hg", "6c", 0.4967, 0.5033, 0], ["As", "2a", 0, 0, 0.0166], ["S", "2b", "1/3", "2/3", 0.1349], ["S", "6c", 0.1487, 0.8513, 0.3853], ["Cl", "2b", "1/3", "2/3", 0.7115]], "relaxed_in": "r²SCAN", "starting_structure": "a measured one from the Crystallography Open Database"}, "ground_state": {"method": "r²SCAN", "program": "dft", "energy_above_hull_meV_per_atom": 11, "magnetic_order": "none"}, "notes_on_the_results": {"notes": ["The remaining notes are on the crystal's structure and ground state.", "Its volume ends 5% larger than in the measured structure from which it began, which is beyond the usual error."]}, "run_times": {"this_property": ["r²SCAN single point with electric field gradients (18 atoms, 100 k-points): 21 s on 4 vCPUs (Intel Xeon)."]}}